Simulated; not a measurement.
{"formula": "V2Si4O11", "space_group": "P-1", "property": "effective masses", "method": {"name": "r²SCAN+U without spin–orbit coupling or phonons, as the bare bands' conductivity masses, averaged over each edge's carriers at 300 K", "program": "The DFT code and BoltzTraP2 26.3.1"}, "notes": ["A carrier's mass is the harmonic mean over directions.", "The distance to the next band is the least at one k-point, among the states within 0.1 eV of the edge.", "The moments are held in their order, which a real crystal may have lost at 300 K. Another order, even of nearly the same energy, can halve or double a heavy mass.", "Values are capped at 50 mₑ. A heavier mass is only rough, and the interpolation's noise can make it far too light.", "These masses can depend strongly on the U, and with the same U two codes differed by a quarter in one of our tests. Real carriers in such a crystal may hop as small polarons, which are left out.", "Coordinates of k are in the reciprocal axes of the conventional cell.", "The remaining notes are on the crystal's structure and ground state.", "In our tests on oxides, the gap in r²SCAN with a U missed measured ones by 0.5 eV on average, and was about as often too wide as too narrow.", "r²SCAN+U can choose the wrong magnetic order, or give one to a crystal that really has none."], "caution": "Some of these results are doubtful; see the notes after them.", "structure": {"cell": {"a": 6.898, "b": 7.203, "c": 8.527, "alpha": 100.02, "beta": 102.67, "gamma": 102.69}, "sites": [["V", "2i", 0.136, 0.3758, 0.1141], ["V", "2i", 0.3656, 0.6223, 0.8873], ["Si", "2i", 0.01, 0.2116, 0.7246], ["Si", "2i", 0.2789, 0.6205, 0.4801], ["Si", "2i", 0.2723, 0.9832, 0.1073], ["Si", "2i", 0.4494, 0.2242, 0.7124], ["O", "2i", 0.073, 0.4147, 0.8741], ["O", "2i", 0.1398, 0.7713, 0.4405], ["O", "2i", 0.0883, 0.9652, 0.1978], ["O", "2i", 0.1959, 0.7972, 0.9474], ["O", "2i", 0.1736, 0.4215, 0.3369], ["O", "2i", 0.2071, 0.1626, 0.6811], ["O", "2i", 0.3003, 0.5878, 0.662], ["O", "2i", 0.3222, 0.2017, 0.0734], ["O", "2i", 0.4406, 0.581, 0.1299], ["O", "2i", 0.4999, 0.728, 0.453], ["O", "2i", 0.4732, 0.9565, 0.2311]], "relaxed_in": "r²SCAN+U (U = 1 eV on V)", "starting_structure": "a calculated one from the Alexandria database"}, "values": {"electron_mass_mₑ": "over 50", "electron_masses_by_direction_mₑ": {"at 18° from [1−10]": "over 50", "at 21° from the normal to the bc plane": "over 50", "at 9° from the normal to the ab plane": "over 50"}, "electron_density_of_states_mass_mₑ": 28, "effective_density_of_conduction_states_at_300_K_per_cm3": 3.6e+21, "conduction_bottom_at": "near k = (0.46, 0.06, −0.24)", "distance_to_the_next_conduction_band_of_its_spin_eV": 0.03, "hole_mass_mₑ": "over 50", "hole_masses_by_direction_mₑ": {"at 5° from c": "over 50", "at 15° from the normal to the bc plane": "over 50", "normal to the ac plane": "over 50"}, "hole_density_of_states_mass_mₑ": 26, "effective_density_of_valence_states_at_300_K_per_cm3": 3.3e+21, "valence_top_at": "zone-boundary point k = (0.5, 0, 0)", "distance_to_the_next_valence_band_of_its_spin_eV": 0.06}, "ground_state": {"method": "r²SCAN+U", "program": "dft", "energy_above_hull_meV_per_atom": 89, "magnetic_order": "antiferromagnetic", "kind_of_order_is_decided_in_this_method": false}, "notes_on_the_results": {"notes": ["The conduction band comes within 0.02 eV of its bottom at the zone-boundary point k = (0.5, 0, 0) too.", "Electrons, whose edge lies at a point near k = (0.46, 0.06, −0.24): 160 mₑ at 18° from [1−10], 380 at 21° from the normal to the bc plane and 460 at 9° from the normal to the ab plane, with a harmonic mean of 270. Their band comes within 0.02 eV of that edge at the zone-boundary point k = (0.5, 0, 0), where the gap counts as direct. Their density-of-states mass, with all bands and valleys, is 27.5 mₑ. At the edge's own wavevector, the next band of its spin lies 0.05 eV higher. Among the states within 0.1 eV of the edge, that vertical distance falls to about 0.03 eV.", "Holes, whose edge lies at the zone-boundary point k = (0.5, 0, 0): 82 mₑ at 5° from c, 330 at 15° from the normal to the bc plane and 4100 normal to the ac plane, with a harmonic mean of 190. Their density-of-states mass, with all bands and valleys, is 25.8 mₑ. At the edge's own wavevector, the next band of its spin lies 0.08 eV lower. Among the states within 0.1 eV of the edge, that vertical distance falls to about 0.06 eV.", "The gap of these bands, 1.72 eV, is well under HSE06's, 3.32, but HSE06 can overstate the gaps of such compounds, so either may be the nearer.", "The remaining notes are on the crystal's structure and ground state.", "The magnetic order is undecided, since the lowest states are too close to rank with confidence.", "The gap depends on the order: in r²SCAN+U and on the same k-points, another state, with a net moment of 4.0 μB per formula unit, has a gap that is 0.16 eV narrower."], "on_the_method": {"known_error": "We have no test on magnets or on bands as narrow as its electrons' and holes', whose masses depend strongly on the functional and the U, and whose real carriers often hop as small polarons."}}, "run_times": {"this_property": ["r²SCAN+U single point with band energies, 5 runs (34 atoms, 120 k-points, spin-polarised): from 74 s (bands at 1 k-point) to 4.4 min (bands at 320 k-points) on 16 vCPUs (AMD EPYC), summing to 13 min.", "BoltzTraP2, band interpolation and Boltzmann transport (34 atoms, 8 bands, 76 irreducible k-points): 5 s on 4 vCPUs (AMD EPYC).", "Together these used 3.6 vCPU-hours."]}}